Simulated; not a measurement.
{"formula": "CsCd(NO2)3", "space_group": "R3", "property": "band gap", "method": {"name": "HSE06, without phonons or spin–orbit coupling, but for the values that name the coupling", "program": "dft"}, "notes": ["The nitrite ion also absorbs light near 3.5 eV, by an excitation within the ion, which a band gap leaves out (in water at 354 nm: Holliman et al., 2017, Sci. Rep. 7, 11105).", "HSE06's band edges were sought on its k-mesh, at points where the ground state's bands lie at or near their edges, and where its own levels pointed to a narrower gap. So a place that symmetry doesn't fix is usually taken from those bands, and is only rough.", "Coordinates of k are in the reciprocal axes of the conventional cell."], "caution": "The crystal's structure or ground state is in some doubt; see the notes after the results.", "structure": {"cell": {"a": 7.731, "c": 9.396}, "sites": [["Cs", "3a", 0, 0, 0], ["Cd", "3a", 0, 0, 0.4632], ["N", "9b", 0.1776, 0.3869, 0.3056], ["O", "9b", 0.0098, 0.2348, 0.2854], ["O", "9b", 0.1042, 0.7253, 0.4077]], "relaxed_in": "r²SCAN", "starting_structure": "a measured one from the Crystallography Open Database"}, "values": {"band_gap_eV": 4.26, "gap_type": "indirect, but nearly direct", "valence_top_at": "Γ", "conduction_bottom_at": "near k = (0.87, −0.45, 0.22)", "least_direct_gap_eV": 4.28, "least_direct_gap_at": "zone-boundary point k = (0.5, 0, 0.5)", "band_gap_with_spin_orbit_eV": 4.25}, "ground_state": {"method": "r²SCAN", "program": "dft", "energy_above_hull_meV_per_atom": 101, "band_gap_eV": 2.81, "magnetic_order": "none"}, "notes_on_the_results": {"notes": ["The gap with spin–orbit coupling is HSE06's, less the 0.01 eV that the coupling takes from the gap in r²SCAN on this structure.", "The remaining notes are on the crystal's structure and ground state.", "Learned potentials relaxed some other structures of this formula and put them higher, and DFT didn't calculate them, so one may still be lower."], "on_the_method": {"known_error": "In our tests on crystals other than halides to which it gave 4 to 6 eV, HSE06 missed 14 measured band gaps by 0.4 eV on average, nearly always too narrow, and 28 edges of absorption by as much, either way."}}, "run_times": {"this_property": ["HSE06 single point with band energies (11 atoms, 54 k-points, bands at 4 k-points): 23 s on 16 vCPUs (AMD EPYC).", "r²SCAN+SOC single point with band energies (11 atoms, 54 k-points, with a search for the band edges over many further k-points): 18 s on 16 vCPUs (AMD EPYC).", "Together these used 11 vCPU-minutes.", "Of these, the runs added for a study of the band edges with spin–orbit coupling (methods run: r²SCAN+SOC) used 4.8 vCPU-minutes.", "A calculation may also rest on runs that weren't added for it."]}}